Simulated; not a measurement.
{"title": "The residual resistivity of Mo (bcc) with Mg on sites of Mo, 3.0 for each 100 of all its sites", "composition, at.%": {"Mo": 97.0, "Mg": 3.0}, "the perfect crystal": "Mo (bcc), Im-3m (229)", "series": ["The residual resistivity of Mo (bcc) with Mg on sites of Mo", "The residual resistivity of Mo (bcc) with defects, about 3 for each 100 of all the crystal's sites", "The residual resistivity of metals with Mg on sites of the host, about 3 for each 100 of all the crystal's sites"], "method": "The Kubo–Greenwood formula, summed by our own script on the levels and velocities of plane-wave PAW DFT in VASP 6.6.1, in r²SCAN, PBEsol and LDA, all on structures that PBEsol relaxed at 400 eV on 2×2×2 k-points. Each method has one self-consistent run on each cell, on 8 other inequivalent k-points, at 400 eV, with a Gaussian smearing of 0.1 eV and the PBE PAW datasets Mg and Mo. The runs have no spin, and no moments were tried. A periodic cell conducts perfectly by itself, so each one's conductivity, as a mean over directions, was summed with an added scattering rate η of 0.1 to 0.5 eV (a Lorentzian's half width), and fitted to 1/(ρ + aη) + cη. The result is the cells' mean ρ, and the extrapolation is our own. The atoms are at rest, so it leaves out phonons, as well as grain boundaries, surfaces, spin–orbit coupling and localisation beyond the cell.", "structures found by": "Three supercells of different shapes each had 200 Mo sites. In each, 6 random Mo atoms were replaced by Mg. Each cell was shaken and relaxed on the learned potential PET-MAD, and PBEsol then relaxed its atoms and its cell. The disorder is frozen in, and wasn't annealed. We didn't calculate whether the crystal would hold so much, or would hold it in this form, so a real film may instead have other defects, clusters or a second phase.", "our tests": "We compared about 680 of our results with about 3 defects for each 100 sites, in PBEsol, with the dilute limit by another method and program, which they needn't match exactly. In hosts with ample carriers, about 530 defects with no spin gave a median of 0.99 times that limit, with four fifths between 0.78 and 1.22 times, and all between 0.3 and 2.5. Another 70 weak scatterers, whose limit is under 5 µΩ·cm, gave 0.8 to 2.3 times, and 34 that were run with spin 0.2 to 1.9. In semimetals and other hosts with few carriers, 46 gave 0.1 to 3.3 times. That leaves out the cases that we call unresolved and ten whose guests lay in another place, and no larger amount was compared. The functionals share these errors, so their spread is no bound on them.", "lab check": "This method narrowly passed its lab check on crystals. r²SCAN (or PBEsol, for three with moments) was off by a factor of 1.32 on average, where our limit for passing is 1.35, against the measured residual resistivities of 21 crystals with 2 to 26% of vacancies or solutes. It gave 0.6 to 1.3 times the measured value, but 3.5 times for one nitride whose perfect crystal is unstable. It put in the right order all ten pairs that differ only in amount, and whose measured values differ by over 20%. None had interstitials or exchanged atoms, and none was of NiAl, TiN, Ru, Mo, Rh or Ir.", "results": {"r²SCAN": {"the residual resistivity, in µΩ·cm": 16.4, "the same from each cell alone, µΩ·cm": [18.9, 14.6, 15.6], "the same from η of 0.2 to 0.6 eV, µΩ·cm": 18.2, "the same for the perfect crystal, which should give zero, µΩ·cm": 0.1, "states at the Fermi level, per eV and atom": 0.51, "the perfect crystal's states there": 0.52}, "PBEsol": {"the residual resistivity, in µΩ·cm": 16.4, "the same from each cell alone, µΩ·cm": [19.6, 14.1, 15.5], "the same from η of 0.2 to 0.6 eV, µΩ·cm": 18.3, "the same for the perfect crystal, which should give zero, µΩ·cm": 0.1, "states at the Fermi level, per eV and atom": 0.54, "the perfect crystal's states there": 0.57}, "LDA": {"the residual resistivity, in µΩ·cm": 16.3, "the same from each cell alone, µΩ·cm": [19.4, 13.7, 15.7], "the same from η of 0.2 to 0.6 eV, µΩ·cm": 18.1, "the same for the perfect crystal, which should give zero, µΩ·cm": 0.1, "states at the Fermi level, per eV and atom": 0.54, "the perfect crystal's states there": 0.57}}, "the methods' range, as % of their mean": 1, "the resistivity over the number of defects for each 100 of all the sites, µΩ·cm": {"r²SCAN": 5.5, "PBEsol": 5.5, "LDA": 5.4}, "each element's rough share of the states at the Fermi level within the atoms' spheres, in r²SCAN, %": {"Mo": 100, "Mg": 0}, "the relaxed cells, in PBEsol": {"density, g/cm³": 10.2, "the perfect crystal's density, g/cm³": 10.5, "swelling over the perfect crystal with as many sites, % by volume (unsure by 0.5 points or more)": 0.2, "the largest principal strain of any cell against the perfect crystal, at equal volumes, % (unsure by up to 2 points)": 0.1, "rms move of the atoms from their sites, Å": 0.03, "shortest and typical distance from an atom of the first element to the nearest of the second, Å": {"Mg–Mg": [2.7, 5.32], "Mg–Mo": [2.73, 2.74], "Mo–Mo": [2.6, 2.68]}}, "the first cell": {"vectors, Å": [[-3.122, -6.25, -12.495], [3.131, -12.487, 6.239], [-14.063, -1.552, 4.684]], "atoms, Å": [["Mg", -7.81, -10.93, -4.69], ["Mg", -9.37, -15.6, -0.01], ["Mg", -4.68, -10.92, 1.56], ["Mg", -12.5, -6.24, 3.12], ["Mg", -9.37, -3.12, 3.12], ["Mg", -7.81, -1.55, 1.56], ["Mo", -9.41, -18.71, -3.1], ["Mo", -7.81, -17.2, -4.71], ["Mo", -6.25, -15.62, -6.24], ["Mo", -6.22, -18.7, -3.1], ["Mo", -4.68, -17.17, -4.69], ["Mo", -3.13, -15.62, -6.25], ["Mo", -1.57, -14.05, -7.81], ["Mo", -1.55, -17.18, -4.69], ["Mo", -14.06, -14.04, -4.68], ["Mo", -12.5, -12.48, -6.24], ["Mo", -14.06, -17.16, -1.57], ["Mo", -12.5, -15.6, -3.14], ["Mo", -10.94, -14.05, -4.71], ["Mo", -9.4, -12.52, -6.29], ["Mo", -7.8, -10.92, -7.79], ["Mo", -6.24, -9.37, -9.38], ["Mo", -4.69, -7.82, -10.93], ["Mo", -12.49, -18.74, -0.01], ["Mo", -10.96, -17.18, -1.6], ["Mo", -9.37, -15.61, -3.1], ["Mo", -7.81, -14.03, -4.69], ["Mo", -6.21, -12.52, -6.28], ["Mo", -4.68, -10.93, -7.82], ["Mo", -3.12, -9.37, -9.37], ["Mo", -7.78, -17.18, -1.6], ["Mo", -6.25, -15.61, -3.14], ["Mo", -4.68, -14.05, -4.7], ["Mo", -3.11, -12.49, -6.25], ["Mo", -1.55, -10.93, -7.83], ["Mo", -4.67, -17.17, -1.57], ["Mo", -3.13, -15.61, -3.13], ["Mo", -1.55, -14.05, -4.69], ["Mo", 0.0, -15.61, -3.13], ["Mo", -15.62, -9.36, -6.24], ["Mo", -14.08, -7.78, -7.79], ["Mo", -14.05, -10.92, -4.68], ["Mo", -12.51, -9.35, -6.29], ["Mo", -10.89, -7.78, -7.79], ["Mo", -14.06, -14.04, -1.56], ["Mo", -12.5, -12.49, -3.13], ["Mo", -10.9, -10.93, -4.68], ["Mo", -9.41, -9.33, -6.26], ["Mo", -7.79, -7.8, -7.81], ["Mo", -6.24, -6.25, -9.37], ["Mo", -12.47, -15.61, 0.0], ["Mo", -10.95, -14.02, -1.6], ["Mo", -9.4, -12.51, -3.11], ["Mo", -6.22, -9.34, -6.28], ["Mo", -4.69, -7.81, -7.81], ["Mo", -3.11, -6.25, -9.38], ["Mo", -10.96, -17.2, 1.58], ["Mo", -7.78, -14.02, -1.59], ["Mo", -6.22, -12.51, -3.1], ["Mo", -4.71, -10.92, -4.68], ["Mo", -3.12, -9.37, -6.25], ["Mo", -1.56, -7.8, -7.8], ["Mo", -7.77, -17.2, 1.58], ["Mo", -6.27, -15.62, -0.01], ["Mo", -4.67, -14.06, -1.58], ["Mo", -3.12, -12.48, -3.13], ["Mo", -1.57, -10.93, -4.69], ["Mo", -3.12, -15.62, 0.0], ["Mo", -1.56, -14.05, -1.57], ["Mo", -0.01, -12.49, -3.13], ["Mo", 0.02, -15.61, -0.01], ["Mo", -14.05, -7.81, -4.69], ["Mo", -12.5, -6.21, -6.23], ["Mo", -14.05, -10.93, -1.56], ["Mo", -12.51, -9.37, -3.14], ["Mo", -10.94, -7.81, -4.68], ["Mo", -9.37, -6.25, -6.24], ["Mo", -12.5, -12.48, -0.01], ["Mo", -10.94, -10.91, -1.56], ["Mo", -9.4, -9.33, -3.09], ["Mo", -7.8, -7.83, -4.68], ["Mo", -6.26, -6.24, -6.24], ["Mo", -4.69, -4.69, -7.81], ["Mo", -12.5, -15.6, 3.13], ["Mo", -10.96, -14.02, 1.58], ["Mo", -9.38, -12.51, 0.01], ["Mo", -7.81, -10.92, -1.6], ["Mo", -6.21, -9.35, -3.11], ["Mo", -4.67, -7.8, -4.69], ["Mo", -3.13, -6.25, -6.25], ["Mo", -9.37, -15.6, 3.08], ["Mo", -7.78, -14.02, 1.58], ["Mo", -6.27, -12.51, -0.03], ["Mo", -4.68, -10.93, -1.53], ["Mo", -3.11, -9.37, -3.13], ["Mo", -1.56, -7.8, -4.68], ["Mo", -6.24, -15.61, 3.11], ["Mo", -4.67, -14.01, 1.55], ["Mo", -3.09, -12.51, -0.04], ["Mo", -1.55, -10.93, -1.57], ["Mo", -14.05, -10.93, 1.56], ["Mo", -1.55, -14.05, 1.55], ["Mo", 0.02, -12.49, -0.01], ["Mo", 1.57, -14.05, 1.56], ["Mo", -15.62, -6.24, -3.14], ["Mo", -14.05, -7.8, -1.58], ["Mo", -12.5, -6.25, -3.11], ["Mo", -12.5, -9.36, -0.01], ["Mo", -10.93, -7.79, -1.57], ["Mo", -9.38, -6.23, -3.13], ["Mo", -7.8, -4.68, -4.7], ["Mo", -12.49, -12.47, 3.11], ["Mo", -10.92, -10.92, 1.56], ["Mo", -9.38, -9.38, 0.0], ["Mo", -7.81, -7.8, -1.55], ["Mo", -6.26, -6.24, -3.12], ["Mo", -4.68, -4.68, -4.68], ["Mo", -10.92, -14.05, 4.69], ["Mo", -9.38, -12.48, 3.13], ["Mo", -7.78, -10.92, 1.55], ["Mo", -6.28, -9.33, -0.03], ["Mo", -4.68, -7.8, -1.58], ["Mo", -3.13, -6.25, -3.12], ["Mo", -1.56, -4.68, -4.7], ["Mo", -9.39, -15.6, 6.23], ["Mo", -7.81, -14.05, 4.67], ["Mo", -6.27, -12.51, 3.14], ["Mo", -3.1, -9.33, -0.03], ["Mo", -1.57, -7.82, -1.56], ["Mo", -4.68, -14.05, 4.71], ["Mo", -3.1, -12.52, 3.14], ["Mo", -1.59, -10.92, 1.56], ["Mo", 0.01, -9.37, -0.01], ["Mo", -1.55, -14.04, 4.67], ["Mo", 0.01, -12.49, 3.12], ["Mo", 1.56, -10.93, 1.55], ["Mo", -14.05, -4.68, -1.56], ["Mo", -14.09, -7.83, 1.53], ["Mo", -12.5, -6.23, 0.03], ["Mo", -10.93, -4.67, -1.58], ["Mo", -12.51, -9.33, 3.12], ["Mo", -10.9, -7.83, 1.53], ["Mo", -9.37, -6.26, -0.01], ["Mo", -7.82, -4.69, -1.58], ["Mo", -6.25, -3.13, -3.13], ["Mo", -10.93, -10.93, 4.67], ["Mo", -9.38, -9.35, 3.11], ["Mo", -7.8, -7.8, 1.57], ["Mo", -6.25, -6.24, 0.0], ["Mo", -4.69, -4.68, -1.56], ["Mo", -3.14, -3.12, -3.12], ["Mo", -10.94, -14.04, 7.8], ["Mo", -9.38, -12.48, 6.25], ["Mo", -7.81, -10.92, 4.68], ["Mo", -6.28, -9.34, 3.15], ["Mo", -4.68, -7.83, 1.55], ["Mo", -3.13, -6.23, 0.0], ["Mo", -1.53, -4.69, -1.56], ["Mo", -7.83, -13.99, 7.76], ["Mo", -6.27, -12.46, 6.21], ["Mo", -4.68, -10.91, 4.64], ["Mo", -3.09, -9.34, 3.15], ["Mo", -1.55, -7.79, 1.56], ["Mo", -0.02, -6.27, 0.03], ["Mo", -3.1, -12.46, 6.22], ["Mo", -1.55, -10.92, 4.69], ["Mo", 0.02, -9.37, 3.11], ["Mo", 0.01, -12.49, 6.24], ["Mo", 1.56, -10.93, 4.68], ["Mo", -14.1, -4.65, 1.53], ["Mo", -10.93, -4.67, 1.5], ["Mo", -9.42, -3.16, -0.02], ["Mo", -12.5, -9.36, 6.24], ["Mo", -10.89, -7.83, 4.71], ["Mo", -9.4, -6.2, 3.12], ["Mo", -7.76, -4.7, 1.52], ["Mo", -6.23, -3.14, -0.03], ["Mo", -10.92, -10.91, 7.8], ["Mo", -9.37, -9.36, 6.24], ["Mo", -7.8, -7.81, 4.68], ["Mo", -6.25, -6.25, 3.11], ["Mo", -4.66, -4.69, 1.57], ["Mo", -3.13, -3.12, 0.0], ["Mo", -1.56, -1.56, -1.56], ["Mo", -9.39, -12.48, 9.37], ["Mo", -7.8, -10.9, 7.8], ["Mo", -6.25, -9.36, 6.26], ["Mo", -4.68, -7.79, 4.68], ["Mo", -3.13, -6.23, 3.11], ["Mo", -1.56, -4.68, 1.56], ["Mo", -0.03, -3.09, 0.02], ["Mo", -1.56, -7.81, 4.68], ["Mo", 0.0, -6.24, 3.13], ["Mo", -12.47, -3.14, 3.12], ["Mo", -12.5, -6.23, 6.21], ["Mo", -10.93, -4.67, 4.74], ["Mo", -7.78, -4.71, 4.71], ["Mo", -6.22, -3.15, 3.15], ["Mo", -4.71, -1.56, 1.55], ["Mo", -10.93, -14.03, 10.92]]}, "run_times": ["relaxations with the learned potential PET-MAD, and not DFT, 4 runs (200 atoms): 15 to 45 s each on 4 vCPUs (AMD EPYC, Intel Xeon).", "PBEsol relaxation, in VASP, 8 runs (200 atoms): 290 to 1,770 s each on 32 vCPUs (AMD EPYC, Intel Xeon).", "r²SCAN single point with optical matrix elements, in VASP, 6 runs (200 atoms): 2,026 to 3,433 s each on 32 vCPUs (AMD EPYC).", "PBEsol single point with optical matrix elements, in VASP, 6 runs (200 atoms): 1,168 to 3,555 s each on 32 vCPUs (AMD EPYC).", "LDA single point with optical matrix elements, in VASP, 6 runs (200 atoms): 1,130 to 2,689 s each on 32 vCPUs (AMD EPYC)."]}